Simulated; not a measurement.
{"formula": "Ba2SrCaSb2O", "space_group": "Immm", "property": "Mössbauer parameters", "of": {"nucleus": "121Sb"}, "method": {"name": "r²SCAN+rVV10", "program": "dft", "known_error": "In our tests its isomer shifts missed 16 measured ones by 0.5 mm/s on average, and its quadrupole couplings missed 83 measured ones of various elements, three of them Sb's, by 10% in the median."}, "notes": ["The parameters are for atoms at rest. Velocities are for the γ ray of 37.13 keV. The coupling is eQVzz, for the ground level's tabulated quadrupole moment Q of −543 mb (Stone, IAEA, INDC(NDS)-0833, 2021).", "The isomer shift is against InSb, from the density at the nucleus by a straight line that is fitted to the measured shifts of 16 sites. In our tests that line put InSb itself at +0.47 mm/s, and not at zero. How well it ranks similar crystals hasn't been tested.", "Spin–orbit coupling is left out, which can move the gradients at and beside Sb. In our tests it moved some heavy elements' by next to nothing, and Bi's in Bi₂Se₃ by over half.", "The remaining notes are on the crystal's structure and ground state.", "Without spin–orbit coupling, a narrow gap in r²SCAN+rVV10 of a compound of Sb, Te, Hg or Tl can be too wide as well as too narrow.", "With spin–orbit coupling a gap in r²SCAN+rVV10 is usually too narrow, so it needn't be nearer the real one than the gap without."], "structure": {"cell": {"a": 4.924, "b": 5.021, "c": 17.775}, "sites": [["Ba", "4i", 0, 0, 0.3338], ["Sr", "2b", 0, 0.5, 0.5], ["Ca", "2d", 0.5, 0, 0.5], ["Sb", "4i", 0, 0, 0.1302], ["O", "2c", 0.5, 0.5, 0]], "relaxed_in": "r²SCAN+rVV10", "starting_structure": "a calculated one from the Open Quantum Materials Database"}, "values": {"sites": {"Sb": {"isomer_shift_mm_per_s": 1.51, "quadrupole_coupling_mm_per_s": 1.82, "Vzz_1e21_V_per_m2": -4.16, "asymmetry": 0.55, "Vzz_axis": "along a"}}}, "ground_state": {"method": "r²SCAN+rVV10", "program": "dft", "energy_above_hull_meV_per_atom": 9, "magnetic_order": "none"}, "notes_on_the_results": {"notes": ["By Löwdin's projections, Sb's valence shell holds 1.49 s and 4.06 p electrons, of which the p orbital along the axis of Vzz holds 1.36 electrons, and the two across it 1.35 each on average. These counts move charge from anions to cations, so they compare only between sites with like neighbours, and to about 0.03 electron. In our tests an imbalance of under 0.2 electron followed the gradient poorly. In a few test crystals an s electron was worth about −19 mm/s of shift, and a p electron +1."]}, "run_times": {"this_property": ["r²SCAN+rVV10 single point with electric field gradients (7 atoms, 240 k-points): 20 s on 4 vCPUs (AMD EPYC).", "r²SCAN+rVV10 single point (7 atoms, 240 k-points): 27 s on 4 vCPUs (AMD EPYC).", "Together these used 3.1 vCPU-minutes."]}}